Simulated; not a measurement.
{"formula": "CrPaSb2O8", "space_group": "Cmmm", "property": "band gap", "method": {"name": "HSE06, without phonons or spin–orbit coupling", "program": "dft", "known_error": "In our tests HSE06 left no gap in two magnets that are measured to have one of about 1 eV or more."}, "notes": ["The calculation keeps the crystal's symmetry, so it could miss a gap that needs orbitals or charges to order, or atoms to pair.", "The remaining notes are on the crystal's structure and ground state.", "Few compounds of Pa have been made, so a missing competing phase is likelier than usual.", "r²SCAN+U can choose the wrong magnetic order, or give one to a crystal that really has none."], "caution": "The crystal's structure or ground state is in some doubt; see the notes after the results.", "structure": {"cell": {"a": 6.846, "b": 6.901, "c": 6.64}, "sites": [["Cr", "2a", 0, 0, 0], ["Pa", "2d", 0, 0, 0.5], ["Sb", "4l", 0, 0.5, 0.2336], ["O", "4i", 0, 0.2985, 0], ["O", "4j", 0, 0.3207, 0.5], ["O", "8o", 0.1899, 0, 0.2377]], "relaxed_in": "r²SCAN+U (U = 1 eV on Cr)", "starting_structure": "a calculated one from the Alexandria database"}, "values": {"band_gap_eV": 0.0, "sizes_of_the_largest_moments_within_atomic_spheres_μB": {"Cr": 2.56}}, "ground_state": {"method": "r²SCAN+U", "program": "dft", "energy_above_hull_meV_per_atom": 205, "band_gap_eV": 0.0, "band_gap_with_spin_orbit_eV": 0.0, "magnetic_order": "antiferromagnetic"}, "notes_on_the_results": {"notes": ["The valence and conduction bands overlap, by at least 0.45 eV.", "The remaining notes are on the crystal's structure and ground state.", "The crystal comes out as a metal with its U, which suits insulators: a U favours moments, and an order of charges or orbitals that would open a gap can be missed."]}, "run_times": {"this_property": ["HSE06 single point with band energies (24 atoms, 54 k-points, bands at 6 k-points, spin-polarised): 12 min on 16 vCPUs (Intel Xeon).", "HSE06 single point with band energies, 3 runs (24 atoms, 54 k-points, bands at 6 k-points, spin-polarised): 8.1 to 11 min each on 32 vCPUs (Intel Xeon), summing to 28 min.", "PBEsol+U single point, 7 runs (24 atoms, 3×3×3 k-mesh, spin-polarised): 19 to 61 s each on 4 vCPUs (Intel Xeon), summing to 4.1 min.", "PBEsol+U search for the lowest filling of the orbitals (24 atoms, 3×3×3 k-mesh, spin-polarised, light settings): 89 s on 4 vCPUs (Intel Xeon).", "Together these used 19 vCPU-hours."]}}